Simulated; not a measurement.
{"formula": "Ba2ZrS4", "space_group": "P2_1/m", "property": "refractive index and optical absorption", "method": {"name": "r²SCAN+rVV10 by independent particles, moved to HSE06's gap, without excitons, local fields, phonons or spin–orbit coupling", "program": "dft", "known_error": "In our tests on 54 crystals with direct gaps over 1.2 eV, it missed the refractive index measured below the gap by 3% on average, while Abbe numbers were about a quarter too high, and absorption near the edge was often only half the measured."}, "notes": ["The onsets share the error of HSE06's gap. In our tests on 150 semiconductors to which it gave 1 to 4 eV, HSE06 missed the measured gap by 0.3 eV on average, and was up to about 1 eV too narrow in ionic ones.", "Coordinates of k are in the reciprocal axes of the conventional cell.", "The remaining notes are on the crystal's structure and ground state.", "The gap in r²SCAN+rVV10 is typically 20 to 30% too narrow, by our tests."], "caution": "The crystal's structure or ground state is in some doubt; see the notes after the results.", "values": {"refractive_index_at_long_wavelengths": 2.23, "electronic_permittivity": 4.95, "refractive_index_at_589_nm": 2.34, "refractive_index_at_589_nm_by_polarisation": {"along b": 2.32, "at 9° from c": 2.33, "nearly perpendicular to the bc plane": 2.36}, "birefringence_at_long_wavelengths": 0.042, "birefringence_at_589_nm": 0.044, "abbe_number": 14, "onset_of_direct_absorption_at_1_per_μm_eV": 3.54, "onset_above_band_gap_eV": 0.24, "onset_of_direct_absorption_at_10_per_μm_eV": 4.0, "direct_absorption_at_589_nm_per_μm": 0, "efficiency_of_an_ideal_solar_cell_0.5_μm_thick_by_direct_absorption_percent": 1.0}, "structure": {"cell": {"a": 7.215, "b": 6.944, "c": 8.867, "beta": 109.06}, "sites": [["Ba", "2e", 0.2089, 0.25, 0.0497], ["Ba", "2e", 0.2771, 0.25, 0.5673], ["Zr", "2e", 0.768, 0.25, 0.2009], ["S", "2e", 0.5689, 0.25, 0.3711], ["S", "2e", 0.5895, 0.25, 0.9209], ["S", "4f", 0.0025, 0.0086, 0.7361]], "relaxed_in": "r²SCAN+rVV10", "starting_structure": "a calculated one from the Alexandria database"}, "ground_state": {"method": "r²SCAN+rVV10", "program": "dft", "energy_above_hull_meV_per_atom": 100, "magnetic_order": "none"}, "notes_on_the_results": {"notes": ["Every transition is moved up by 0.57 eV, which makes the least direct gap 3.30 eV, as in HSE06. That is also its band gap.", "The transition across r²SCAN+rVV10's least direct gap, at the zone-boundary point k = (0.5, 0, 0), is forbidden or nearly so: its Kane energy 2|p|²/m is under 0.01 eV. The first transition at that point whose mean Kane energy is 1 eV or more lies 0.67 eV higher.", "Some polarisation reaches 1 per μm at 3.45 eV, and at 3.91 eV all of them do, a spread of 0.46 eV. The first polarisation lies along b and the last at 35° from a, 90° apart.", "Up to 10 eV, the mean ε₂, smoothed by 0.1 eV, has peaks of 7.0 at 4.6 eV and 5.9 at 7.8 eV.", "The remaining notes are on the crystal's structure and ground state.", "The crystal lies 100 meV per atom above another structure of this formula, one from the Materials Project in space group I4/mmm."]}, "run_times": {"this_property": ["HSE06 single point with band energies (14 atoms, 24 k-points, bands at 4 k-points): 20 s on 16 vCPUs (AMD EPYC).", "r²SCAN+rVV10 single point with independent-particle optics (14 atoms, 40 k-points, 160 bands, k·p interpolation between the k-points): 73 s on 4 vCPUs (AMD EPYC).", "r²SCAN+rVV10 single point with independent-particle optics (14 atoms, 40 k-points, 1 k-point for the optics, 61 empty bands): 41 s on 4 vCPUs (AMD EPYC).", "Together these used 13 vCPU-minutes."]}}